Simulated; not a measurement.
{"formula": "KAlP2S7", "space_group": "C2", "property": "band gap", "method": {"name": "HSE06, without phonons or spin–orbit coupling, but for the values that name the coupling", "program": "our DFT code", "known_error": "In our tests on 150 semiconductors to which it gave 1 to 4 eV, HSE06 missed the measured gap by 0.3 eV on average, and was up to about 1 eV too narrow in ionic ones."}, "notes": ["HSE06's band edges were sought on its k-mesh, at points where the ground state's bands lie at or near their edges, and where its own levels pointed to a narrower gap. So a place that symmetry doesn't fix is usually taken from those bands, and is only rough.", "Coordinates of k are in the reciprocal axes of the conventional cell."], "structure": {"cell": {"a": 8.559, "b": 9.685, "c": 6.43, "beta": 97.01}, "sites": [["K", "2a", 0, 0, 0], ["Al", "2b", 0, 0.602, 0.5], ["P", "4c", 0.2029, 0.2561, 0.5758], ["S", "2b", 0, 0.1276, 0.5], ["S", "4c", 0.147, 0.4299, 0.7236], ["S", "4c", 0.1631, 0.6298, 0.2235], ["S", "4c", 0.1805, 0.7733, 0.6773]], "relaxed_in": "r²SCAN", "starting_structure": "a calculated one from the Open Quantum Materials Database"}, "values": {"band_gap_eV": 3.68, "gap_type": "indirect, but nearly direct", "valence_top_at": "near k = (0, 0.33, 0)", "conduction_bottom_at": "Γ", "least_direct_gap_eV": 3.7, "least_direct_gap_at": "Γ", "band_gap_with_spin_orbit_eV": 3.67}, "ground_state": {"method": "r²SCAN", "program": "our DFT code", "energy_above_hull_meV_per_atom": 0, "band_gap_eV": 2.95, "magnetic_order": "none"}, "repeats": [{"of": "relaxation and ground state", "report": ["VASP relaxed KAlP₂S₇ again in r²SCAN, from our DFT code's structure but with its own starting spins, with VASP's own PAW files and energies of the elements. Our DFT code's values are in brackets.", "It has space group C2, with a = 8.554 Å (8.559 Å), b = 9.680 Å (9.685 Å), c = 6.429 Å (6.430 Å), β = 96.91° (97.01°), and no atom shifted by more than 0.005 Å within the cell.", "Formation energy: −0.751 eV per atom (−0.751).", "Volume: 24.02 Å³ per atom (24.05).", "Gap in HSE06: 3.70 eV (3.68).", "Gap in r²SCAN: 2.95 eV (2.95).", "For the gap, VASP ran HSE06 on a coarse k-mesh. Its gap is corrected by the change in our DFT code's from that mesh to the ground state's, which is under 0.01 eV."], "run_times": {"this_calculation": ["The learned potential PET-OMat, finite-difference Hessian to precondition DFT's relaxation (11 atoms): 11 s on 4 vCPUs (AMD EPYC).", "Our DFT code, HSE06 single point with band energies (11 atoms, 12 k-points, bands at 2 k-points): 8 s on 16 vCPUs (Intel Xeon)."]}}, {"of": "a study of the band edges with spin–orbit coupling", "report": ["VASP calculated the crystal again in r²SCAN with spin–orbit coupling, self-consistently and with no atom moved. VASP's levels were taken at the k-points of our DFT code's edges. The bands without the coupling are our DFT code's, and so is the finding of which levels have opposed spins.", "Band gap with the coupling: 2.94 eV, indirect, from a point near k = (0, 0.29, 0) to Γ. At the conduction edge's k-point the direct gap is only 17 meV wider. Here k is in the reciprocal axes of the conventional cell.", "Without the coupling, neither edge is a threefold level that lies clear of the other bands, so no split-off energy is given.", "Spins at the valence edge: the band's two branches lie 3.6 meV apart. The edge lies 0.189 Å⁻¹ from Γ, where time reversal makes them meet, and 17 meV higher than the band there. That is more than the splitting, so the edge has been moved by something else, and no linear coefficient describes it.", "Spins at the conduction edge: the band's two branches lie within 1 meV of each other. Near Γ they have no splitting that is linear in k, or one with a coefficient under 0.05 eV Å. The fit gives about 0.025, which is too small for this tool to resolve."]}], "notes_on_the_results": {"notes": ["At their nearest, the two edges' k-points lie 0.22 Å⁻¹ apart.", "The gap with spin–orbit coupling is HSE06's, less the 0.01 eV that the coupling takes from the gap in r²SCAN on this structure."]}, "run_times": {"this_property": ["Our DFT code, HSE06 single point with band energies (11 atoms, 36 k-points, bands at 6 k-points): 18 s on 16 vCPUs (Intel Xeon).", "Our DFT code, r²SCAN+SOC single point with band energies (11 atoms, 36 k-points, with a search for the band edges over many further k-points): 23 s on 16 vCPUs (Intel Xeon).", "Together these used 11 vCPU-minutes.", "Of these, the runs added for a study of the band edges with spin–orbit coupling (methods run: r²SCAN+SOC) used 6.1 vCPU-minutes.", "A calculation may also rest on runs that weren't added for it."]}}